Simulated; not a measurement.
{"formula": "La3Zn3Ge2SbO14", "space_group": "P321", "property": "elastic stiffness", "method": {"name": "r²SCAN, from the stresses under strains of about 1% with the atoms relaxed, at 0 K", "program": "dft", "known_error": "In our tests of r²SCAN on semiconductors and insulators without moments, the bulk modulus was typically 6% from the measured one (167 crystals), and the shear modulus 4%, mostly too high (57)."}, "notes": ["The constants are the independent ones, in Voigt's notation, with x along a and y in the plane of a and b.", "The first three moduli are a polycrystal's, as Hill's means of Reuss's and Voigt's bounds, and they give the sound speeds and the Debye temperature. The hydrostatic bulk modulus is a single crystal's, in the limit of zero pressure. The minimum conductivity is Cahill's estimate of what vibrations alone would carry in the same solid fully disordered, at high temperature, and isn't the crystal's.", "An elastically stable crystal can still have unstable vibrations.", "The values leave out spin–orbit coupling.", "The remaining notes are on the crystal's structure and ground state.", "The gap in r²SCAN is typically 20 to 30% too narrow, by our tests."], "structure": {"cell": {"a": 8.328, "c": 5.238}, "sites": [["La", "3e", 0.4214, 0, 0], ["Zn", "3f", 0.7633, 0, 0.5], ["Ge", "2d", "1/3", "2/3", 0.5501], ["Sb", "1a", 0, 0, 0], ["O", "2d", "1/3", "2/3", 0.2169], ["O", "6g", 0.0837, 0.2238, 0.2192], ["O", "6g", 0.1516, 0.681, 0.6993]], "relaxed_in": "r²SCAN", "starting_structure": "a calculated one from the Materials Project"}, "values": {"bulk_modulus_GPa": 118, "shear_modulus_GPa": 38.8, "young_modulus_GPa": 105, "poisson_ratio": 0.35, "elastically_stable": true, "elastic_constants_GPa": {"C11": 154, "C12": 89.7, "C13": 92.2, "C33": 229, "C44": 40.6, "C14": 5.2}, "density_g_per_cm3": 5.83, "hydrostatic_bulk_modulus_GPa": 116, "bulk_modulus_bounds_GPa": [116, 120], "shear_modulus_bounds_GPa": [37.6, 40.1], "universal_anisotropy_index": 0.37, "bulk_over_shear_modulus": 3.05, "young_moduli_along_x_y_z_GPa": [91.2, 91.2, 159], "linear_compressibilities_along_x_y_z_per_TPa": [3.54, 3.54, 1.52], "longitudinal_sound_speed_km_per_s": 5.41, "transverse_sound_speed_km_per_s": 2.58, "mean_sound_speed_km_per_s": 2.9, "debye_temperature_K": 361, "minimum_lattice_thermal_conductivity_W_per_m_K": 1.0}, "ground_state": {"method": "r²SCAN", "program": "dft", "energy_above_hull_meV_per_atom": 3, "magnetic_order": "none"}, "run_times": {"this_property": ["r²SCAN relaxation in a fixed cell for the elastic constants, 4 runs (23 atoms, 72 k-points): from 92 s (5 steps) to 4.1 min (6 steps) on 4 vCPUs (Intel Xeon), summing to 12 min.", "r²SCAN relaxation in a fixed cell for the elastic constants (23 atoms, 72 k-points, 2 steps): 8 s on 16 vCPUs (AMD EPYC 9R45).", "Together these used 50 vCPU-minutes."]}}